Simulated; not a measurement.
{"formula": "RhPt5Zn4", "space_group": "P4/mmm", "property": "magnetic moments under pressure", "method": {"name": "r²SCAN, from cells of slightly less and more volume with the shape and atoms relaxed, at 0 K", "program": "dft", "known_error": "In our tests of r²SCAN on three strongly magnetic metals, the net moment's fall with pressure was within 12% of the measured one in two of them, but three times too small in YFe₂, and in 29 crystals whose d ln m/d ln V was 1 or more, another meta-GGA found no magnetic order in half, and typically differed by a factor of two in the rest."}, "notes": ["The values leave out spin–orbit coupling.", "The remaining notes are on the crystal's structure and ground state.", "The magnetic orders were compared without spin–orbit coupling, which is strong on Rh, and can change which is lowest.", "r²SCAN can give a metal moments that are too large, or that the real one lacks, and can choose the wrong order."], "structure": {"cell": {"a": 2.814, "c": 18.026}, "sites": [["Rh", "1a", 0, 0, 0], ["Pt", "1d", 0.5, 0.5, 0.5], ["Pt", "2h", 0.5, 0.5, 0.1062], ["Pt", "2h", 0.5, 0.5, 0.3035], ["Zn", "2g", 0, 0, 0.2044], ["Zn", "2g", 0, 0, 0.4016]], "relaxed_in": "r²SCAN", "starting_structure": "a calculated one from the Alexandria database"}, "values": {"log_moment_slope_with_log_volume": 1.21, "hydrostatic_bulk_modulus_GPa": 207}, "ground_state": {"method": "r²SCAN", "program": "dft", "energy_above_hull_meV_per_atom": 20, "magnetic_order": "ferromagnetic"}, "notes_on_the_results": {"notes": ["With 2% less and more volume (steps of 0.02 in ln V), and the shape and atoms relaxed, in the same magnetic order, the pressure changes by +4.35 and −3.92 GPa, which is a bulk modulus of 207 GPa. Each 1% of volume changes a by 0.30% and c by 0.40%.", "The integral of the spin density's size, which is 0.19 μB per atom, changes by −2.43% when squeezed and by +2.40% when stretched, so d ln m/d ln V is 1.21. The net moment changes by −0.035 and +0.034 μB per formula unit."]}, "run_times": {"this_property": ["r²SCAN relaxation in a fixed cell, 7 runs (10 atoms, 676 k-points, spin-polarised): from 18 s (1 step) to 69 s (3 steps) on 16 vCPUs (Intel Xeon), summing to 4.3 min."]}}